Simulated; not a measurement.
{"material": "amorphous Si₅₄Ge₂₂Ti₁₆B₈ oxide", "family": "silicate glasses and oxynitrides", "design": {"base": "Si", "second": "Ti", "second_percent": 16, "third": "B", "third_percent": 8, "fourth": "Ge", "fourth_percent": 22, "nitrogen": 0}, "nominal_atomic_percent": {"B": 2.7, "Ge": 7.43, "O": 66.22, "Si": 18.24, "Ti": 5.41}, "method": "One cell of this glass, which learned potentials quenched from the melt and DFT then relaxed. One cell's values scatter about the glass's. Springs kept the hot anions from pairing. So fast a quench leaves more disorder than a real glass has, and the composition may really crystallise or unmix. VASP then calculated the cells in r²SCAN+rVV10 at one k-point, without spin. A learned potential proposes how the ions follow a strain or a field, and directions in which it slides are pinned. That can leave one cell's modulus a fifth too high. The moduli are Voigt's averages, an upper bound. Neighbours are counted within 1.32 times the cation's usual distance to its three nearest anions, and their means are over the cations. The mean bond length averages each kind of bond's median. The formation energy is from the elements' crystals and molecules, with no correction. The electrons' responses are plain r²SCAN's. The spectrum is of independent electrons on a finer mesh, with the empty bands raised by HSE06's shift. Tauc's line is fitted where α is 30,000 to 200,000 per cm, and no gap is given where it ends well below the cells' lowest transitions. The index is at 633 nm, from ε∞ in a finite field, with that spectrum's dispersion.", "check_against_measurements": {"summary": "Against measurements on dense films and bulk glasses of oxides and oxynitrides, this method's mean error, and its root-mean-square error in a change, were: density 1% low and 5% (45 cases); Young's modulus 18% low and 21% (29 cases); index 1% high and 3% (34 cases); dielectric constant κ 3% low and 37% (76 cases); Tauc gap 13% low and 23% (31 cases, and 1 with no value). Over amorphous materials of all sorts, they were 1% high and 2% for 50 bond lengths, and 1% high and 13% for 53 coordination numbers. No formation energy or thermal conductivity was compared.", "properties": {"density": {"bar": "met", "least_change_taken_as_resolved": "12%"}, "Young's modulus": {"bar": "missed, with an error in a change of 21% (23% among films), against a bar of 11% and 64% for predicting no change", "least_change_taken_as_resolved": "26%"}, "refractive index": {"bar": "missed, with an error in a change of 4.1% among films, against a bar of 3.5% and 19% for predicting no change", "least_change_taken_as_resolved": "7%"}, "dielectric constant κ": {"bar": "missed, with an error in a change of 37% (45% among films), against a bar of 15% and 90% for predicting no change", "least_change_taken_as_resolved": "57%"}, "Tauc gap": {"bar": "missed, with an error in a change of 23%, against a bar of 9% and 39% for predicting no change", "least_change_taken_as_resolved": "26%"}, "mean bond length": {"bar": "missed, with an error in a change of 2.7% among films, against a bar of 2% and 22% for predicting no change", "least_change_taken_as_resolved": "4%"}, "mean coordination number": {"bar": "missed, with an error in a change of 13% (15% among films), against a bar of 10% and 69% for predicting no change", "least_change_taken_as_resolved": "17%"}}}, "atoms_in_the_cell": {"B": 2, "Ge": 8, "O": 65, "Si": 18, "Ti": 5}, "density_g_per_cm3": 2.537, "youngs_modulus_gpa": 52.459, "mean_coordination": 3.939, "mean_bond_length_angstrom": 1.671, "formation_energy_ev_per_atom": -2.661, "static_dielectric_constant": 5.1, "refractive_index": 1.564, "tauc_gap_ev": 4.828, "bulk_modulus_gpa": 36.892, "shear_modulus_gpa": 20.767, "electronic_dielectric_constant": 2.397, "hse06_gap_between_levels_at_gamma_ev": 5.251, "failures": [], "structure_from_the_learned_potential": {"cubic_cell_side_angstrom": 11.622, "positions_angstrom": {"B": [[7.875, 5.951, 10.961], [3.921, 1.863, 9.489]], "Ge": [[5.542, 0.372, 4.312], [7.218, 9.638, 5.828], [10.024, 6.874, 3.177], [3.195, 5.372, 3.913], [4.919, 8.419, 9.751], [6.768, 10.764, 11.178], [1.028, 0.854, 8.344], [3.921, 7.409, 0.88]], "O": [[6.34, 1.807, 3.747], [8.345, 0.806, 7.553], [2.174, 7.412, 0.527], [4.508, 11.06, 3.27], [7.991, 7.257, 11.37], [8.16, 7.166, 7.016], [5.975, 0.38, 0.51], [4.63, 4.068, 0.546], [8.728, 5.509, 9.979], [8.554, 8.864, 5.024], [3.272, 3.035, 9.243], [2.877, 6.946, 3.225], [5.921, 5.799, 7.071], [5.013, 6.285, 1.705], [8.018, 10.019, 0.484], [3.385, 8.827, 9.031], [5.41, 9.866, 10.565], [3.432, 11.117, 0.879], [3.338, 6.204, 6.895], [6.015, 8.379, 6.142], [10.51, 8.397, 6.816], [4.097, 3.706, 6.84], [4.618, 7.172, 10.897], [8.075, 9.88, 7.386], [11.121, 4.116, 9.432], [4.432, 8.876, 1.69], [4.651, 0.892, 5.726], [0.045, 3.479, 2.491], [11.082, 0.494, 7.644], [0.717, 6.634, 7.016], [9.045, 2.845, 3.046], [1.834, 5.183, 5.021], [2.086, 1.758, 7.237], [0.011, 7.419, 2.711], [11.48, 6.752, 9.804], [4.016, 1.859, 1.648], [3.209, 4.042, 2.841], [11.053, 2.842, 0.085], [4.694, 5.288, 4.811], [8.058, 3.978, 5.305], [9.75, 5.268, 2.592], [10.613, 4.061, 4.828], [6.188, 7.827, 8.723], [3.496, 10.633, 7.097], [1.64, 4.296, 7.534], [1.876, 11.121, 9.038], [6.842, 10.921, 4.756], [6.011, 11.12, 7.501], [0.772, 1.833, 9.751], [0.212, 5.335, 0.557], [9.877, 2.666, 6.833], [3.987, 1.352, 10.718], [9.78, 1.912, 9.443], [4.46, 1.205, 8.415], [10.697, 8.22, 0.274], [8.88, 7.917, 2.405], [2.0, 3.378, 0.671], [6.604, 4.344, 2.424], [1.004, 8.398, 5.092], [7.575, 11.317, 9.731], [6.925, 5.158, 11.543], [9.886, 6.724, 4.908], [2.21, 9.729, 2.814], [1.295, 9.168, 7.527], [9.81, 5.171, 7.206]], "Si": [[9.771, 1.468, 7.869], [2.793, 3.174, 7.689], [4.591, 0.193, 7.175], [2.546, 9.906, 8.189], [4.568, 5.222, 6.433], [7.503, 11.193, 8.138], [5.844, 4.995, 1.131], [9.268, 7.772, 5.982], [1.848, 5.592, 6.599], [6.556, 7.284, 7.244], [3.449, 3.354, 1.401], [11.054, 2.656, 10.113], [9.536, 4.042, 6.061], [4.38, 0.752, 0.523], [3.64, 10.2, 2.199], [10.3, 3.876, 3.253], [0.449, 3.774, 0.948], [0.466, 8.177, 6.603]], "Ti": [[7.401, 3.282, 3.685], [8.938, 8.445, 0.68], [1.515, 8.152, 3.399], [0.413, 7.003, 11.518], [10.264, 5.579, 8.97]]}}, "structure_relaxed_by_dft": {"cubic_cell_side_angstrom": 11.604, "positions_angstrom": {"B": [[7.861, 5.965, 10.936], [3.922, 1.873, 9.48]], "Ge": [[5.527, 0.376, 4.304], [7.197, 9.614, 5.824], [10.001, 6.852, 3.164], [3.204, 5.385, 3.892], [4.921, 8.394, 9.759], [6.768, 10.758, 11.18], [1.023, 0.845, 8.325], [3.907, 7.39, 0.907]], "O": [[6.342, 1.805, 3.741], [8.328, 0.795, 7.525], [2.157, 7.408, 0.545], [4.488, 11.046, 3.265], [7.957, 7.281, 11.325], [8.147, 7.147, 7.011], [5.967, 0.382, 0.538], [4.635, 4.054, 0.54], [8.724, 5.531, 9.954], [8.534, 8.842, 5.014], [3.265, 3.041, 9.219], [2.88, 6.959, 3.199], [5.918, 5.772, 7.071], [5.003, 6.261, 1.726], [8.038, 10.033, 0.495], [3.393, 8.821, 9.033], [5.418, 9.838, 10.577], [3.421, 11.1, 0.863], [3.33, 6.187, 6.886], [5.989, 8.354, 6.145], [10.489, 8.388, 6.806], [4.092, 3.693, 6.817], [4.597, 7.144, 10.899], [8.055, 9.848, 7.391], [11.099, 4.119, 9.412], [4.429, 8.865, 1.697], [4.633, 0.902, 5.714], [0.059, 3.473, 2.49], [11.062, 0.487, 7.615], [0.709, 6.62, 7.002], [9.047, 2.809, 3.057], [1.834, 5.2, 4.992], [2.091, 1.736, 7.22], [0.006, 7.394, 2.697], [11.491, 6.743, 9.774], [4.001, 1.856, 1.665], [3.201, 4.05, 2.826], [11.031, 2.839, 0.083], [4.699, 5.295, 4.8], [8.058, 3.995, 5.287], [9.722, 5.238, 2.593], [10.622, 4.053, 4.826], [6.185, 7.791, 8.73], [3.483, 10.616, 7.083], [1.624, 4.274, 7.497], [1.871, 11.101, 9.037], [6.823, 10.899, 4.748], [5.997, 11.097, 7.476], [0.772, 1.842, 9.722], [0.208, 5.328, 0.556], [9.853, 2.676, 6.833], [3.995, 1.374, 10.714], [9.762, 1.9, 9.426], [4.452, 1.193, 8.413], [10.673, 8.19, 0.282], [8.834, 7.877, 2.394], [2.0, 3.374, 0.654], [6.612, 4.334, 2.422], [0.998, 8.387, 5.079], [7.548, 11.317, 9.718], [6.928, 5.164, 11.535], [9.877, 6.705, 4.899], [2.182, 9.719, 2.784], [1.297, 9.144, 7.524], [9.814, 5.188, 7.183]], "Si": [[9.75, 1.461, 7.848], [2.785, 3.161, 7.664], [4.577, 0.197, 7.164], [2.546, 9.887, 8.185], [4.566, 5.21, 6.422], [7.484, 11.171, 8.126], [5.845, 4.983, 1.135], [9.252, 7.751, 5.973], [1.837, 5.58, 6.576], [6.544, 7.262, 7.244], [3.446, 3.351, 1.393], [11.032, 2.657, 10.091], [9.535, 4.049, 6.05], [4.372, 0.757, 0.531], [3.623, 10.186, 2.188], [10.292, 3.855, 3.256], [0.452, 3.767, 0.944], [0.463, 8.165, 6.593]], "Ti": [[7.407, 3.274, 3.681], [8.92, 8.44, 0.681], [1.499, 8.147, 3.381], [0.415, 6.994, 11.495], [10.254, 5.59, 8.953]]}}, "run_times": ["melt and quench on the learned potential PET-MAD-S 1.6, 6 runs (98 to 100 atoms): 3,845 to 8,193 s each on 4 vCPUs (AMD EPYC, Intel Xeon).", "r²SCAN+rVV10 relaxation in VASP, 6 runs (98 to 100 atoms): 469 to 1,693 s each on 16 vCPUs (AMD EPYC, Intel Xeon).", "r²SCAN response to a field in VASP, 4 runs (98 to 100 atoms): 1,046 to 2,487 s each on 16 vCPUs (AMD EPYC, Intel Xeon).", "r²SCAN+rVV10 force constants in VASP, 4 runs (98 to 100 atoms): 1,060 to 1,441 s each on 16 vCPUs (AMD EPYC, Intel Xeon).", "r²SCAN+rVV10 elastic constants in VASP, 6 runs (98 to 100 atoms): 1,755 to 2,724 s each on 16 vCPUs (AMD EPYC, Intel Xeon).", "HSE06 levels in VASP, 4 runs (98 to 100 atoms): 169 to 213 s each on 16 vCPUs (AMD EPYC, Intel Xeon).", "r²SCAN optical spectrum in VASP, 4 runs (98 to 100 atoms): 437 to 841 s each on 16 vCPUs (AMD EPYC, Intel Xeon).", "r²SCAN response to a field in VASP (again, by damped steps, as the Born charges had missed their sum rule) (98 atoms): 3,148 s on 16 vCPUs (AMD EPYC)."]}